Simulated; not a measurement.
{"formula": "Y3CoGa3Sn2", "space_group": "P-62m", "property": "relaxed structure and formation energy", "method": {"name": "r²SCAN", "program": "dft", "known_error": "On magnetic metals in our tests, it missed measured formation enthalpies by 0.08 eV per atom and volumes by 2% on average. Its competing phases and elements may have used any of our builds. Put on one zero, their energies agreed within 0.13 meV per atom in nine of ten, but about one magnetic run in fifty ended in another state."}, "notes": ["A learned potential took the relaxation's first steps, and DFT finished it. No distortion of lower symmetry was looked for, except any that an order of spins or orbitals brings, so the crystal may be unstable against one.", "The values with spin–orbit coupling rest on a further run, with no atom moved and the spins started along c. All the others leave it out.", "The hull is built from a list of measured and predicted phases of these elements, in the same method. Most of those were relaxed by a learned potential and then loosely by DFT, which in a few left the potential's cell as it was.", "In our tests the cohesive energies of 22 transition metals missed by 0.4 eV per atom on average, and a compound carries its elements' errors in proportion.", "The states at the Fermi level are averaged over about 0.1 eV.", "Our list of phases has no other structure of this formula, so none was compared.", "r²SCAN puts the magnetic metals Cr, Fe and Co too low in energy beside many of their compounds, so one that has been made can seem unstable, most of all where that element is among its competing phases. In our tests, the formation energies of CoSb, Co₂P, Zr₂Co, HfCo₂, FeGe, FeSi and Cr₃Si lay about 0.1 to 0.2 eV per atom above measured ones, but those of Pt's alloys with Cr or Fe (CrPt₃, FePt, FePt₃ and Fe₃Pt) lay about as far below. r²SCAN puts grey tin, the reference for Sn, about 0.1 eV per atom too far below white tin, the metal (against the real difference in Mehl et al., arXiv:2010.07168). So a metal's formation energy can be about 0.1 eV too high for each Sn atom, as our fit to measured intermetallics also finds, with a wide scatter. That changes its energy above the hull only where elemental Sn is a competing phase.", "r²SCAN can give a metal moments that are too large, or that the real one lacks, and can choose the wrong order."], "structure": {"cell": {"a": 7.248, "c": 4.253}, "sites": [["Y", "3f", 0.3755, 0, 0], ["Co", "1a", 0, 0, 0], ["Ga", "3g", 0.784, 0, 0.5], ["Sn", "2d", "1/3", "2/3", 0.5]], "relaxed_in": "r²SCAN", "before_relaxation": {"source": "a calculated one from the Alexandria database", "space_group": "P-62m", "cell": {"a": 7.266, "c": 4.263}, "sites": [["Y", "3f", 0.378, 0, 0], ["Co", "1a", 0, 0, 0], ["Ga", "3g", 0.782, 0, 0.5], ["Sn", "2d", "1/3", "2/3", 0.5]]}}, "values": {"formation_energy_eV_per_atom": -0.621, "energy_above_hull_meV_per_atom": 63, "cohesive_energy_eV_per_atom": 4.19, "band_gap_eV": 0.0, "states_at_fermi_level_per_eV_per_atom": 0.34, "unenhanced_sommerfeld_coefficient_mJ_per_K2_per_mol_of_atoms": 0.8, "density_g_per_cm3": 6.63, "volume_Å3_per_atom": 21.5, "magnetic_order": "ferromagnetic", "kind_of_order_is_decided_in_this_method": true, "net_moment_μB_per_formula_unit": 0.63, "formation_energy_with_spin_orbit_eV_per_atom": -0.623, "band_gap_with_spin_orbit_eV": 0.0, "states_at_fermi_level_with_spin_orbit_per_eV_per_atom": 0.34, "dimensions_of_bonding": 3, "is_polar": false, "nearest_neighbours_Å": {"Co–Ga": 2.64, "Y–Co": 2.72, "Ga–Sn": 2.94}, "neighbours": {"Y": "1 Co at 2.72 Å, 4 Sn at 3.12 Å and 4 Ga at 3.18 Å", "Co": "6 Ga at 2.64 Å and 3 Y at 2.72 Å", "Ga": "2 Co at 2.64 Å, 2 Ga at 2.71 Å, 2 Sn at 2.94 Å and 4 Y at 3.18 Å", "Sn": "3 Ga at 2.94 Å and 6 Y at 3.12 Å"}, "shortest_distances_of_other_pairs_Å": {"Y–Y": 3.95}, "lowest_mixture_of_other_formulas": [{"formula": "YSn", "space_group": "Cmcm", "share_of_atoms": 0.37, "formation_energy_eV_per_atom": -0.853, "structure_is_by_analogy": true}, {"formula": "YGa2", "space_group": "P6/mmm", "share_of_atoms": 0.333, "formation_energy_eV_per_atom": -0.773, "structure_is_from": "the Materials Project"}, {"formula": "YCo6Ga6", "space_group": "Immm", "share_of_atoms": 0.241, "formation_energy_eV_per_atom": -0.31, "structure_is_from": "the Materials Project"}, {"formula": "YSn2", "space_group": "Cmcm", "share_of_atoms": 0.056, "formation_energy_eV_per_atom": -0.639, "structure_is_from": "the Materials Project"}], "energy_above_that_mixture_meV_per_atom": 63}, "notes_on_the_results": {"notes": ["The formation energy is relative to hcp Y (ferromagnetic in r²SCAN, unlike the real metal; the moments lower that metal by about 40 meV per Y atom), ferromagnetic fcc Co (lower in r²SCAN than its usual form), α-Ga and grey Sn."]}, "run_times": {"relaxation_and_ground_state": ["The learned potential PET-OMat, first guess at the structure, which DFT may not use (9 atoms): 11 s on 4 vCPUs (AMD EPYC).", "r²SCAN single point, 8 runs: from 11 s (9 atoms, 200 k-points, light settings) to 76 s (18 atoms, 100 k-points, spin-polarised, light settings) on 4 vCPUs (AMD EPYC), summing to 4.8 min.", "r²SCAN single point, 5 runs (spin-polarised): from 34 s (18 atoms, 144 k-points, light settings) to 1.8 min (36 atoms, 144 k-points) on 16 vCPUs (AMD EPYC), summing to 5.2 min.", "r²SCAN relaxation (9 atoms, 225 k-points, spin-polarised, 5 steps): 16 s on 16 vCPUs (AMD EPYC).", "r²SCAN single point with band energies (9 atoms, 576 k-points, bands at 120 k-points, spin-polarised): 34 s on 16 vCPUs (AMD EPYC).", "r²SCAN single point with density of states (9 atoms, 112 k-points, 896-point k-mesh for the density of states, spin-polarised): 16 s on 16 vCPUs (AMD EPYC).", "r²SCAN+SOC single point with density of states (9 atoms, 112 k-points, 896-point k-mesh for the density of states): 34 s on 16 vCPUs (AMD EPYC).", "Together these used 2.2 vCPU-hours."]}}